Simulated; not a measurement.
{"formula": "NiGeO3", "space_group": "Pmma", "property": "lattice thermal conductivity", "of": {"temperature_K": 300}, "method": {"name": "harmonic phonons by finite displacements in r²SCAN+U", "program": "Our DFT code for the forces and phonopy 4.13 for the interpolation, with our own scripts for the force constants and sums", "known_error": "In our tests of r²SCAN, 11 of 136 crystals with a measured structure had an imaginary mode, and in 7 crystals whose lowest mode was at 20i to 73i cm⁻¹, VASP's lay within 9 cm⁻¹ of it."}, "notes": ["The remaining notes are on the crystal's structure and ground state.", "In our tests on oxides of divalent Mn or Ni, the gap in r²SCAN with a U was mostly too narrow, by up to 1.8 eV.", "r²SCAN+U can choose the wrong magnetic order, or give one to a crystal that really has none."], "caution": "Some of these results are doubtful; see the notes after them.", "values": {"conductivity_W_per_m_K": null}, "structure": {"cell": {"a": 7.802, "b": 3.007, "c": 4.713}, "sites": [["Ni", "2a", 0, 0, 0], ["Ge", "2f", 0.25, 0.5, 0.4694], ["O", "2e", 0.25, 0, 0.6889], ["O", "4j", 0.0751, 0.5, 0.2424]], "relaxed_in": "r²SCAN+U (U = 2.4 eV on Ni)", "starting_structure": "a calculated one from the Open Quantum Materials Database"}, "ground_state": {"method": "r²SCAN+U", "program": "our DFT code", "energy_above_hull_meV_per_atom": 118, "magnetic_order": "antiferromagnetic"}, "notes_on_the_results": {"notes": ["No conductivity was calculated, since the Boltzmann equation needs every phonon to be real.", "There are imaginary modes at 6 of the 10 wavevectors that were calculated. The lowest calculated mode is 59i cm⁻¹ at Γ. It has 68% of its kinetic energy on Ni, 20% on O and 12% on Ge. Ni moves furthest. So the crystal would distort at 0 K, unless zero-point motion prevents it. Heat can make such a structure stable, which harmonic phonons can't show.", "The remaining notes are on the crystal's structure and ground state.", "Another structure of this formula, one built by analogy with a form of MnGeO₃, in space group R-3, lies 92 meV per atom below the crystal."]}, "run_times": {"this_property": ["Our DFT code, r²SCAN+U single point, 65 runs (spin-polarised): from 16 s (20 atoms, 128 k-points) to 2.2 min (40 atoms, 64 k-points) on 16 vCPUs, summing to 77 min.", "Our DFT code, PBEsol+U single point (20 atoms, 48 k-points, spin-polarised): 10 s on 4 vCPUs (AMD EPYC).", "Our DFT code, PBEsol+U relaxation, 2 runs (20 atoms, spin-polarised): 13 s (180 k-points, 2 steps) and 14 s (48 k-points, 8 steps) on 16 vCPUs (AMD EPYC).", "Our DFT code, PBEsol+U single point with band energies, 2 runs (20 atoms, 180 k-points, spin-polarised): 10 s (bands at 8 k-points) and 18 s (bands at 63 k-points) on 16 vCPUs (AMD EPYC).", "Our DFT code, PBEsol+U DFPT permittivity and Born charges with their ground state (20 atoms, 72 k-points, further k-points of its own for the field's response, spin-polarised): 57 s on 16 vCPUs (AMD EPYC).", "phonopy, phonon spectrum and thermal properties from given force constants (10 atoms): 3 s on 4 vCPUs (AMD EPYC).", "phonopy, phonon density of states from given force constants (10 atoms): 2 s on 4 vCPUs (AMD EPYC).", "Together these used 21 vCPU-hours."]}}